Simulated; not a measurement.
{"formula": "Cs2AgBiCl6", "space_group": "Fm-3m", "property": "an insulator's quasiparticle gap, as photoemission measures it", "method": {"name": "G₀W₀, starting from the crystal as relaxed in r²SCAN+rVV10", "program": "dft", "settings": {"start": "r²SCAN"}, "as_run": ["G₀W₀ from r²SCAN, by the DFT code, on the structure that r²SCAN+rVV10 relaxed in the DFT code, with the screening's full dependence on frequency and without spin–orbit coupling or phonons."], "by_quantity": ["band gap, least direct gap: G₀W₀ from r²SCAN"], "in_general": "One step of many-body perturbation theory corrects a starting functional's band edges for screened exchange and correlation. Excitons, phonons and spin–orbit coupling, which usually lower absorption edges, are left out. Started from r²SCAN it averaged 0.1 eV above 24 simple solids' measured gaps, and started from HSE06 0.3, scattering by 0.2. Those tests extrapolated the basis, where this calculation takes the DFT code's correction for it, and their errors needn't hold where compact d or f levels form a band edge. The DFT code calculates the quasiparticle levels. Our own scripts extrapolate them in k-points, apply the DFT code's correction for the incomplete basis, interpolate the corrections onto the crystal's denser bands, and for heavy atoms may estimate spin–orbit coupling from its effect in r²SCAN."}, "notes": ["G₀W₀ from r²SCAN, by the DFT code, on the structure that r²SCAN+rVV10 relaxed in the DFT code, with the screening's full dependence on frequency and without spin–orbit coupling or phonons."], "caution": "Some of these results are doubtful; see the notes after them.", "values": {"band_gap_by_G₀W₀_from_r²SCAN_in_eV": 3.67, "least_direct_gap_by_G₀W₀_from_r²SCAN_in_eV": 4.7, "excess_of_the_least_direct_gap_over_the_band_gap_by_G₀W₀_from_r²SCAN_in_eV": 1.02}, "structure": {"cell": {"a": 10.719}, "sites": [["Cs", "8c", 0.25, 0.25, 0.25], ["Ag", "4a", 0, 0, 0], ["Bi", "4b", 0.5, 0.5, 0.5], ["Cl", "24e", 0.2486, 0, 0]], "relaxed_in": "r²SCAN+rVV10", "starting_structure": "a measured one from the Crystallography Open Database"}, "notes_on_the_results": {"notes": ["Band gap by G₀W₀: 3.67 eV, indirect, from X to L. The least direct gap is 4.70 eV, at a point near k = (0.78, 0.44, 0.22). Here k is in the reciprocal axes of the conventional cell.", "In r²SCAN without rVV10, G₀W₀'s two edge states lie 2.15 eV apart. The quasiparticles' weights Z are 0.77 at the top and 0.81 at the bottom.", "Convergence: 16 k-points, with the screening and the empty bands cut off at 100 eV, give an unconverged 3.19 eV between the final edge states. Extrapolating the mesh, from 8 and 16 points, changes that by 0.00 eV. The DFT code's own correction for the incomplete basis, taken from two further runs on that finer mesh, one without it and one with it and with the program's own choice of bands and screening cutoff, changes those states' separation by +0.48 eV. An edge lies between the mesh's points, where the correction is interpolated. The numerical error is about ±0.25 eV, mostly from the basis. That error's share from the basis isn't measured for this crystal, but is taken as 40% of the correction, and at least 0.25 eV.", "The compact d levels of Ag converge very slowly with the basis in GW, so where they form a band edge, the gap rests on the DFT code's correction for that basis, and may be off by a few tenths of an eV. Spin–orbit coupling narrows r²SCAN's gap by 0.44 eV. Its effect varies with k, and applied point by point it would leave G₀W₀ with about 3.27 eV."], "on_the_method": {"caveats": ["The compact d levels of Ag converge very slowly with the basis in GW, so where they form a band edge, the gap rests on the DFT code's correction for that basis, and may be off by a few tenths of an eV.", "An edge lies between the mesh's points, where the correction is interpolated. The numerical error is about ±0.25 eV, mostly from the basis. That error's share from the basis isn't measured for this crystal, but is taken as 40% of the correction, and at least 0.25 eV."], "uncertainty_of_the_calculation": {"band gap": "0.25 eV"}}}, "run_times": {"this_calculation": ["G₀W₀@r²SCAN quasiparticle energies with their ground state, 2 runs (10 atoms, 746 bands, 100 eV screening cutoff): 17 s (2×2×2 k-mesh) and 17 s (16 k-points) on 4 vCPUs (Intel Xeon).", "G₀W₀@r²SCAN quasiparticle energies without the basis correction, with their ground state (10 atoms, 16 k-points, 746 bands, 100 eV screening cutoff): 31 s on 4 vCPUs (Intel Xeon).", "G₀W₀@r²SCAN quasiparticle energies with the basis correction, with their ground state (10 atoms, 16 k-points, 420 bands, 101 eV screening cutoff): 25 s on 4 vCPUs (Intel Xeon).", "r²SCAN+rVV10 single point with band energies, 2 runs (10 atoms, 3×3×3 k-mesh, bands at 1 k-point): 4 to 5 s each on 4 vCPUs (Intel Xeon).", "r²SCAN single point, 2 runs (10 atoms): 6 s (3×3×3 k-mesh) and 7 s (5×5×5 k-mesh) on 4 vCPUs (Intel Xeon).", "r²SCAN single point with band energies, 3 runs (10 atoms, 3×3×3 k-mesh): from 4 s (bands at 1 k-point) to 8 s (bands at 22 k-points) on 4 vCPUs (Intel Xeon), summing to 17 s.", "r²SCAN+SOC single point with band energies (10 atoms, 3×3×3 k-mesh, with a search for the band edges over many further k-points): 22 s on 16 vCPUs (AMD EPYC).", "Together these used 14 vCPU-minutes."]}}